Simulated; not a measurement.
{"material": "amorphous Si₀.₆La₀.₄O₁.₈ on Ge", "family": "amorphous insulators on silicon, germanium and other cubic channels", "design": {"channel": "Ge", "host": "Si", "guest": "La", "share": 0.4, "nitrogen": 0}, "what": "one cell of amorphous Si₀.₆La₀.₄O₁.₈", "formula": "La16O72Si24", "method": "Quenched from the melt with the learned potential PET-MAD, which also gave the vibrations, and relaxed with its cell in r²SCAN (our DFT code). The gap with vibrations is from one snapshot, so its difference from the gap at rest is noisy. A gap is at Γ. It passes over one filled level for every 20 anions, and up to as many empty ones that are spread over fewer than ten atoms. The optical permittivity is from r²SCAN in VASP.", "check_against_measurements": {"summary": "This method failed its check, against internal photoemission from one group on 12 channels and photoemission from seven groups on silicon. Between channels, a change in the insulator's conduction edge over the channel's valence edge was 0.68 eV off (root mean square), where 0.5 was allowed and predicting no change gives 0.70. A change of insulator was 0.69 eV off for electrons, against 0.64, and 0.87 for holes, against 0.92. Without silica, both were about twice as far off as predicting no change. Against internal photoemission, the conduction edges of insulators other than silica lay 0.5 eV too low on silicon, on average, and 0.5 eV too high on germanium. Barriers for holes were 0.7 eV too high on average, and Al₂O₃'s and HfO₂'s on silicon 0.9 to 2.3 eV too high. Nine of the alloy channels weren't compared, SiGe among them. The channel's gap, which the barrier for electrons subtracts, is unchecked, as are the density, the permittivity and the bonds.", "properties": {}}, "caveats": ["By our own rule, a cell is partly crystallised if its cations' strongest Bragg peak is over half a perfect crystal's. Glassy ones have 0.15 to 0.4 of it, and some lie between.", "The hybrid's gaps of these glasses can miss those of real films by about 2 eV either way. Silica's is 9.9 eV against a measured 8.9 (Afanas'ev and Stesmans, 2000)."], "quench_ps": 13.8, "partly_crystallised": false, "density_g_cm3": 4.149, "optical_permittivity_zz": 3.063, "gap_ev": {"r2scan": 4.859, "hse06": 6.135, "dielectric_dependent_pbe0": 7.612, "dielectric_dependent_pbe0_with_vibrations": 7.229}, "cations": {"La": {"anions_around": 7.312, "median_bond_angstrom": 2.551}, "Si": {"anions_around": 4.0, "median_bond_angstrom": 1.63}}, "largest_force_left_ev_angstrom": 0.026, "structure_from_learned_potential": {"lattice_angstrom": [[11.767, 0.0, 0.0], [0.0, 11.767, 0.0], [0.0, 0.0, 11.767]], "sites_fractional": [["O", 0.6044, 0.5621, 0.3808], ["La", 0.769, 0.8745, 0.505], ["La", 0.3928, 0.9162, 0.9529], ["La", 0.7854, 0.08, 0.7759], ["Si", 0.6844, 0.7859, 0.783], ["O", 0.3998, 0.7841, 0.5456], ["O", 0.8073, 0.2025, 0.6106], ["O", 0.3187, 0.3837, 0.6003], ["Si", 0.0173, 0.1067, 0.9329], ["O", 0.1836, 0.7438, 0.6924], ["O", 0.1078, 0.8635, 0.0464], ["Si", 0.3736, 0.4032, 0.7221], ["La", 0.2935, 0.6146, 0.6037], ["O", 0.5044, 0.7559, 0.3447], ["O", 0.5763, 0.918, 0.0857], ["O", 0.2442, 0.9591, 0.6201], ["O", 0.8589, 0.6238, 0.9747], ["O", 0.2662, 0.7498, 0.2005], ["O", 0.7149, 0.7587, 0.3189], ["La", 0.1472, 0.3242, 0.5143], ["Si", 0.274, 0.8854, 0.2295], ["Si", 0.9753, 0.3095, 0.7985], ["La", 0.9804, 0.9315, 0.1736], ["La", 0.1446, 0.9952, 0.4505], ["O", 0.792, 0.089, 0.1961], ["O", 0.1381, 0.5278, 0.5215], ["Si", 0.7836, 0.1424, 0.0663], ["O", 0.9752, 0.71, 0.264], ["O", 0.4673, 0.3979, 0.0882], ["La", 0.7954, 0.6571, 0.1704], ["O", 0.2498, 0.166, 0.3878], ["Si", 0.9071, 0.6705, 0.855], ["O", 0.8327, 0.0921, 0.4163], ["O", 0.2069, 0.5715, 0.0978], ["O", 0.5335, 0.2023, 0.5507], ["O", 0.3219, 0.6404, 0.4006], ["Si", 0.5345, 0.2447, 0.4195], ["O", 0.1805, 0.9137, 0.8383], ["Si", 0.5635, 0.5556, 0.805], ["O", 0.3753, 0.8514, 0.7629], ["Si", 0.6192, 0.6985, 0.4], ["O", 0.7231, 0.2595, 0.0535], ["Si", 0.8719, 0.1492, 0.297], ["Si", 0.3062, 0.6683, 0.0929], ["O", 0.9998, 0.1689, 0.8102], ["O", 0.6347, 0.345, 0.4234], ["O", 0.0121, 0.7582, 0.8754], ["O", 0.8457, 0.2819, 0.3029], ["Si", 0.697, 0.9051, 0.027], ["Si", 0.8934, 0.1206, 0.541], ["O", 0.9771, 0.9758, 0.9053], ["O", 0.4846, 0.4942, 0.7037], ["O", 0.334, 0.8829, 0.3596], ["O", 0.13, 0.1229, 0.0026], ["O", 0.3343, 0.232, 0.1775], ["Si", 0.4878, 0.1868, 0.8485], ["O", 0.9534, 0.4267, 0.1658], ["O", 0.9114, 0.7119, 0.4873], ["O", 0.9916, 0.4321, 0.393], ["O", 0.8369, 0.3114, 0.804], ["O", 0.0228, 0.1562, 0.5167], ["O", 0.1581, 0.9494, 0.2552], ["O", 0.6496, 0.7228, 0.5286], ["O", 0.4195, 0.3134, 0.3778], ["O", 0.3622, 0.9498, 0.1506], ["O", 0.8854, 0.0051, 0.6175], ["O", 0.2579, 0.3474, 0.0088], ["La", 0.1561, 0.5781, 0.3142], ["Si", 0.0748, 0.8723, 0.9167], ["Si", 0.5133, 0.5251, 0.0588], ["O", 0.4443, 0.205, 0.9807], ["O", 0.6219, 0.1976, 0.8123], ["O", 0.7367, 0.0365, 0.9867], ["O", 0.7997, 0.8497, 0.0979], ["O", 0.5579, 0.1526, 0.3227], ["O", 0.9554, 0.9019, 0.3784], ["La", 0.4712, 0.9672, 0.6188], ["Si", 0.9921, 0.7684, 0.3913], ["Si", 0.697, 0.4668, 0.4147], ["Si", 0.3845, 0.7613, 0.4131], ["O", 0.0192, 0.3644, 0.9205], ["O", 0.2849, 0.4832, 0.79], ["O", 0.6761, 0.4791, 0.8105], ["O", 0.9162, 0.1546, 0.0199], ["O", 0.7901, 0.4868, 0.3105], ["O", 0.5891, 0.6871, 0.7709], ["O", 0.3128, 0.7359, 0.9762], ["O", 0.0314, 0.3598, 0.6851], ["O", 0.4263, 0.2917, 0.78], ["O", 0.6729, 0.8346, 0.9116], ["La", 0.7931, 0.4213, 0.9674], ["La", 0.149, 0.5219, 0.912], ["La", 0.5391, 0.9713, 0.2797], ["Si", 0.3763, 0.2987, 0.0594], ["O", 0.4926, 0.5478, 0.9223], ["O", 0.2103, 0.365, 0.3028], ["O", 0.9666, 0.5667, 0.7886], ["O", 0.4313, 0.615, 0.1249], ["O", 0.5917, 0.9531, 0.4665], ["O", 0.1246, 0.7618, 0.4215], ["La", 0.1067, 0.2773, 0.1235], ["La", 0.9491, 0.5454, 0.5871], ["O", 0.0001, 0.1272, 0.2554], ["O", 0.6719, 0.899, 0.7047], ["La", 0.6616, 0.3326, 0.6536], ["Si", 0.3089, 0.2658, 0.3122], ["Si", 0.9037, 0.4062, 0.2924], ["Si", 0.2437, 0.8629, 0.7207], ["O", 0.4496, 0.0609, 0.8128], ["O", 0.6474, 0.5379, 0.084], ["O", 0.7617, 0.4752, 0.5355], ["O", 0.8123, 0.7314, 0.7716]]}, "structure_after_r2scan": {"lattice_angstrom": [[11.84, -0.302, -0.104], [-0.302, 11.66, 0.195], [-0.104, 0.195, 11.748]], "sites_fractional": [["O", 0.6164, 0.559, 0.3689], ["La", 0.7684, 0.8738, 0.505], ["La", 0.4084, 0.8901, 0.9423], ["La", 0.7696, 0.0743, 0.7804], ["Si", 0.6795, 0.8029, 0.7839], ["O", 0.405, 0.7848, 0.5345], ["O", 0.8074, 0.2047, 0.6178], ["O", 0.3217, 0.3785, 0.6097], ["Si", 0.9915, 0.1125, 0.9347], ["O", 0.1894, 0.7174, 0.7095], ["O", 0.115, 0.872, 0.0404], ["Si", 0.3718, 0.4011, 0.7348], ["La", 0.3091, 0.6082, 0.5993], ["O", 0.5071, 0.7456, 0.3361], ["O", 0.573, 0.8377, 0.0798], ["O", 0.2371, 0.9371, 0.6083], ["O", 0.847, 0.6394, 0.9712], ["O", 0.2648, 0.7408, 0.1857], ["O", 0.7155, 0.7706, 0.3198], ["La", 0.1494, 0.3254, 0.5185], ["Si", 0.2785, 0.8797, 0.2128], ["Si", 0.9759, 0.3305, 0.8022], ["La", 0.9921, 0.951, 0.1639], ["La", 0.1393, 0.9993, 0.4402], ["O", 0.8172, 0.0896, 0.2022], ["O", 0.148, 0.5268, 0.5235], ["Si", 0.7667, 0.1386, 0.0793], ["O", 0.9664, 0.7077, 0.2611], ["O", 0.4786, 0.3849, 0.1026], ["La", 0.7847, 0.6682, 0.1698], ["O", 0.2538, 0.1668, 0.4036], ["Si", 0.8968, 0.6853, 0.8507], ["O", 0.8362, 0.0902, 0.4279], ["O", 0.1965, 0.5483, 0.0958], ["O", 0.5352, 0.1873, 0.5491], ["O", 0.3191, 0.6391, 0.3958], ["Si", 0.5377, 0.2373, 0.4177], ["O", 0.1909, 0.9064, 0.8306], ["Si", 0.5627, 0.557, 0.8143], ["O", 0.3783, 0.8412, 0.7524], ["Si", 0.6213, 0.6955, 0.3958], ["O", 0.7407, 0.2683, 0.0725], ["Si", 0.8904, 0.1466, 0.3104], ["Si", 0.2992, 0.647, 0.0896], ["O", 0.9984, 0.1906, 0.8194], ["O", 0.6414, 0.339, 0.4251], ["O", 0.0138, 0.7638, 0.8707], ["O", 0.8646, 0.2791, 0.3112], ["Si", 0.6862, 0.9002, 0.0344], ["Si", 0.8921, 0.1224, 0.555], ["O", 0.9906, 0.9819, 0.8897], ["O", 0.4814, 0.5011, 0.7108], ["O", 0.3472, 0.8783, 0.3397], ["O", 0.0675, 0.1376, 0.0429], ["O", 0.3347, 0.2239, 0.1878], ["Si", 0.4907, 0.1826, 0.8575], ["O", 0.9589, 0.4378, 0.1646], ["O", 0.9016, 0.7151, 0.4843], ["O", 0.9961, 0.4456, 0.3913], ["O", 0.8384, 0.3327, 0.8027], ["O", 0.0231, 0.1581, 0.5344], ["O", 0.1687, 0.9424, 0.2484], ["O", 0.6447, 0.7137, 0.5269], ["O", 0.4279, 0.3117, 0.3798], ["O", 0.3667, 0.9444, 0.1285], ["O", 0.8756, 0.0045, 0.6327], ["O", 0.28, 0.3269, 0.0009], ["La", 0.1463, 0.5839, 0.3137], ["Si", 0.0816, 0.8806, 0.9103], ["Si", 0.5125, 0.5169, 0.0655], ["O", 0.4586, 0.1921, 0.9929], ["O", 0.6238, 0.2014, 0.8205], ["O", 0.6669, 0.0396, 0.0524], ["O", 0.8039, 0.8636, 0.0901], ["O", 0.5541, 0.1482, 0.3194], ["O", 0.9557, 0.9039, 0.3699], ["La", 0.4715, 0.9726, 0.602], ["Si", 0.9839, 0.7688, 0.3848], ["Si", 0.7049, 0.4639, 0.4087], ["Si", 0.3904, 0.7593, 0.4026], ["O", 0.0222, 0.3914, 0.9204], ["O", 0.2812, 0.4793, 0.7927], ["O", 0.6748, 0.4867, 0.8121], ["O", 0.8571, 0.1118, 0.9765], ["O", 0.7941, 0.4812, 0.303], ["O", 0.5871, 0.6971, 0.7986], ["O", 0.297, 0.7076, 0.9644], ["O", 0.0344, 0.3791, 0.6872], ["O", 0.4286, 0.2909, 0.793], ["O", 0.686, 0.8878, 0.895], ["La", 0.7991, 0.431, 0.9691], ["La", 0.148, 0.5744, 0.8772], ["La", 0.5491, 0.9661, 0.2655], ["Si", 0.389, 0.2817, 0.0675], ["O", 0.4901, 0.5345, 0.9279], ["O", 0.2181, 0.3652, 0.306], ["O", 0.9451, 0.582, 0.7819], ["O", 0.4231, 0.5996, 0.1234], ["O", 0.5909, 0.9475, 0.4524], ["O", 0.1147, 0.7566, 0.4206], ["La", 0.1275, 0.325, 0.1096], ["La", 0.9595, 0.551, 0.582], ["O", 0.0186, 0.1218, 0.2864], ["O", 0.6554, 0.9024, 0.6892], ["La", 0.6687, 0.3385, 0.6576], ["Si", 0.3118, 0.2654, 0.3186], ["Si", 0.9095, 0.4102, 0.2895], ["Si", 0.2452, 0.8486, 0.7169], ["O", 0.4515, 0.056, 0.8171], ["O", 0.6456, 0.5423, 0.0881], ["O", 0.7694, 0.4771, 0.5305], ["O", 0.8065, 0.7577, 0.7721]]}, "run_times": ["r²SCAN and HSE06 on the channel's crystal in our DFT code (8 atoms): 44 s on 16 vCPUs (Intel Xeon).", "melt, quench and vibrations of the glass with PET-MAD, 6 runs (112 atoms): 1,949 to 2,708 s each on 4 vCPUs (AMD EPYC).", "r²SCAN relaxation of the glass in our DFT code, 6 runs (112 atoms): 209 to 543 s each on 16 vCPUs (AMD EPYC).", "levels of the glass in our DFT code, once with HSE06 and twice with dielectric-dependent PBE0, 6 runs (112 atoms): 307 to 638 s each on 16 vCPUs (AMD EPYC).", "melt and quench of the insulator on the channel with PET-MAD, 10 runs (230 atoms): 713 to 1,397 s each on 16 vCPUs (AMD EPYC).", "r²SCAN relaxation of the stack in our DFT code, 10 runs (230 atoms): 295 to 746 s each on 16 vCPUs (AMD EPYC, Intel Xeon)."]}